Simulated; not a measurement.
{"formula": "TmFe4Ge2", "space_group": "P4_2/mnm", "property": "magnetic ground state among collinear orders", "method": {"name": "r²SCAN", "program": "our DFT code", "known_error": "On metals of V to Ni other than oxides and halides in our tests, it told rightly whether a magnet has a net moment or is an antiferromagnet in 82 of 96, made strong magnets' net moments 14% too large on average, and gave moments to 13 of 22 that have no magnetic order. Its competing phases and elements may have used one too. Put on one zero, their energies agreed within 0.13 meV per atom in nine of ten, but about one magnetic run in fifty ended in another state."}, "notes": ["The moments are spins alone, and a site's is that within a sphere whose radius is about 0.4 of its atom's shortest bond.", "Moments that are too large can reverse the polarisation's sign, as they do in iron.", "Tm is calculated as trivalent, with its 4f electrons held in the core, so their moment and levels are left out. Its PAW file is pslibrary's, regenerated with an added f projector that was set by agreement with VASP.", "r²SCAN puts the magnetic metals Cr, Fe and Co too low in energy beside many of their compounds, so one that has been made can seem unstable, most of all where that element is among its competing phases.", "In our tests r²SCAN made most magnetic metals' net moments too large, a few by over half. A weak moment can be several times too large, and even a large one may not be real."], "caution": "Some of these results are doubtful; see the notes after them.", "structure": {"cell": {"a": 7.677, "c": 3.542}, "sites": [["Tm", "2a", 0, 0, 0], ["Fe", "8i", 0.1528, 0.5781, 0], ["Ge", "4f", 0.2845, 0.2845, 0]], "relaxed_in": "r²SCAN", "starting_structure": "a calculated one from the Materials Project"}, "values": {"magnetic_order_without_4f_moments": "ferromagnetic", "kind_of_order_is_decided_in_this_method": true, "net_moment_without_4f_moments_μB_per_formula_unit": 9.82, "magnetisation_without_4f_moments_T": 1.1, "site_moments_without_4f_moments_μB": {"Tm": -0.14, "Fe": 2.67, "Ge": -0.07}, "spin_polarisation_at_fermi_level_percent_without_4f_moments": -33, "list_of_orders": [{"order": "parallel spins", "energy_meV_per_magnetic_atom": 0}, {"order": "spins opposed in none of the Fe–Fe pairs at 2.57 Å, half at 2.92 Å and half at 4.62 Å", "energy_meV_per_magnetic_atom": 42}, {"order": "spins opposed in none of the Fe–Fe pairs at 2.57 Å, all at 2.92 Å and all at 4.62 Å", "energy_meV_per_magnetic_atom": 60}, {"order": "spins opposed in half of the Fe–Fe pairs at 2.57 Å, none at 2.92 Å and none at 4.62 Å", "energy_meV_per_magnetic_atom": 111}, {"order": "spins opposed in all of the Fe–Fe pairs at 2.57 Å, none at 2.92 Å and none at 4.62 Å", "energy_meV_per_magnetic_atom": 288}]}, "ground_state": {"method": "r²SCAN", "program": "our DFT code", "energy_above_hull_meV_per_atom": 61}, "notes_on_the_results": {"notes": ["By their coarse meshes of k-points, the list's energies can be several meV off.", "The polarisation is averaged over about 0.1 eV, and is negative since it favours the minority spin.", "Another structure of this formula, one from the Materials Project in space group Pnnm, lies 30 meV per atom below the crystal.", "This is the lowest state found from 24 collinear starts. The list's distances and energies, per Fe, are from rougher runs with fewer k-points, on the structure relaxed from parallel spins. With the two compared states relaxed and with the full k-points, the best other state of this shape lies 38 meV per Fe higher. One opposed order ends in a cell of another shape, which differs from this one by a strain of up to 11%, and lies 18.6 meV per Fe above this state. That isn't a coupling of the spins. The list leaves out further states, from +116 up."]}}